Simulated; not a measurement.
{"formula": "ZnSb", "space_group": "Pa-3", "property": "the elastic constants, and the bulk, shear and Young's moduli", "method": {"name": "small strains, starting from the crystal as relaxed in vdW-DF2", "program": "VASP 6.6.1", "run_in": "vdW-DF2", "as_run": ["VASP strained the relaxed crystal, in vdW-DF2."], "in_general": "The cell is strained slightly along each independent direction, its atoms are relaxed, and the elastic constants are read from the stresses, in the ground state's own method and magnetic order. The moduli are Hill's means for a dense polycrystal at 0 K. They say how a perfect crystal gives at first, and nothing of when it yields or breaks. Our DFT code, VASP or ABINIT gives the forces and stresses, and our own scripts fit the constants to them. Outside our DFT code they also relax the atoms, and they correct VASP's stress for its cutoff."}, "notes": ["VASP strained the relaxed crystal, in vdW-DF2."], "caution": "Some of these results are doubtful; see the notes after them.", "values": {"bulk_modulus_in_GPa": 30, "shear_modulus_in_GPa": 12, "Young's_modulus_in_GPa": 32}, "structure": {"cell": {"a": 7.816}, "sites": [["Zn", "8c", 0.1267, 0.1267, 0.1267], ["Sb", "8c", 0.392, 0.392, 0.392]], "relaxed_in": "vdW-DF2", "starting_structure": "a measured one from the Crystallography Open Database"}, "notes_on_the_results": {"notes": ["Elastic constants in GPa (atoms relaxed under strains of about 2%): C₁₁ = 37.7, C₁₂ = 25.8, C₄₄ = 19.1.", "A polycrystal, by Hill's mean: bulk modulus 29.7 GPa, shear modulus 12.0 GPa, Young's modulus 31.7 GPa, Poisson's ratio 0.32. The crystal is so anisotropic that the mean is only a rough guide, since Reuss's and Voigt's bounds put the shear modulus between 10.2 and 13.9 GPa."]}, "run_times": {"this_calculation": ["The learned potential PET-OMat, finite-difference Hessian to precondition DFT's relaxation, 6 runs (16 atoms): 8 to 11 s each on 4 vCPUs (Intel Xeon), summing to 56 s.", "VASP, vdW-DF2 relaxation in a fixed cell for the elastic constants, 6 runs (16 atoms, 8×8×8 k-mesh): from 60 min to 1.7 h (both of those: 5 steps) on 32 vCPUs, summing to 8.2 h.", "Together these used 264 vCPU-hours."]}}